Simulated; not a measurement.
{"formula": "BaTi2F10", "space_group": "C2/c", "property": "point defect", "of": {"defect": "Y on Ba's site"}, "method": {"name": "HSE06 supercell at one k-point, with the atoms held where r²SCAN left them after a search in PBEsol, and corrected for its size", "program": "VASP 6.6.1, with our DFT code for the band gap and the permittivities, and pydefect 0.10.1 for the correction"}, "notes": ["Charges from +1 to −1 were calculated, in a supercell of 78 atoms whose images lie 10.9 Å apart. There, at one mean-value k-point, away from Γ, VASP relaxed twelve defect structures with PBEsol, and then, with r²SCAN, the best at each charge that the defect held. A relaxation stops, often at its first step in the second functional, once it is predicted to gain under 4 meV more in the first or 8 meV in the second, and that gain is counted. One that runs out of steps may have up to 50 meV left. The size correction (after Kumagai and Oba) uses a static permittivity of 9.0 to 12.4 by axis.", "Only the nearest neighbours are listed, so longer bonds may be left out.", "The remaining notes are on the crystal's structure and ground state.", "The gap of a halide in r²SCAN is typically 25 to 35% too narrow, by our tests."], "caution": "Some of these results are doubtful; see the notes after them.", "values": {"host_band_gap_eV": 6.2, "stable_charges": [1, 0], "further_charges_may_be_stable": true, "transition_levels": [{"charges": "+1/0", "above_valence_band_eV": 5.13, "below_conduction_band_eV": 1.07}]}, "structure": {"cell": {"a": 6.016, "b": 14.763, "c": 8.387, "beta": 107.08}, "sites": [["Ba", "4e", 0, 0.0763, 0.25], ["Ti", "8f", 0.1936, 0.343, 0.1061], ["F", "4e", 0, 0.294, 0.25], ["F", "4e", 0, 0.8026, 0.25], ["F", "8f", 0.0814, 0.3607, 0.552], ["F", "8f", 0.1621, 0.208, 0.0757], ["F", "8f", 0.1835, 0.059, 0.9854], ["F", "8f", 0.2258, 0.4294, 0.2674]], "relaxed_in": "r²SCAN", "starting_structure": "a guess, made by putting other elements into another crystal's structure, and relaxing or resizing it with learned potentials"}, "ground_state": {"method": "r²SCAN", "program": "our DFT code", "energy_above_hull_meV_per_atom": 32, "magnetic_order": "none"}, "notes_on_the_results": {"notes": ["VASP then ran HSE06 on two of the defect's structures and on the perfect cell, with the atoms held. Those are the states that were stable in r²SCAN or might become so, and the hybrid hasn't tested any other charge. The valence-band top is the perfect cell's highest level, moved by r²SCAN's step from its k-point to the true top, and the gap of 6.2 eV is HSE06's by our DFT code.", "As the Fermi level rises through the gap, the defect's charge goes from +1 to 0. (+1/0) lies 5.13 eV above the valence-band top and 1.07 eV below the conduction-band bottom. No negative state was found to be stable in the gap (but no starting structure put a second electron into the first one's distortion).", "Counting from the valence-band top, the study from r²SCAN's energies, in the same gap, has (+1/0) at 4.44 eV. That study's energy at a charge of 0 isn't plain r²SCAN's, whose self-interaction tends to spread a carrier. The trapped electron's energy is taken from its orbital, as calculated in the same structure without that carrier.", "At a charge of +1, it has 7 F at 2.20 to 2.40 Å, where Ba had 11 F at 2.74 to 3.21 Å (of which 4 F are now 3.22 to 3.99 Å away), and lies 0.6 Å off the site. At a charge of 0, with one unpaired electron and 94% of the atoms' spin on one Ti, it has 7 F at 2.18 to 2.44 Å, where Ba had 11 F at 2.74 to 3.21 Å (of which 4 F are now 3.23 to 4.03 Å away), and lies 0.7 Å off the site.", "At a charge of 0, HSE06 leaves a force of 0.7 eV/Å, net of any in the perfect cell, on an atom, so that state might gain up to some tenths of an eV by relaxing. With self-interaction taken out, the study in r²SCAN traps an electron 1.76 eV from the conduction-band bottom, at a charge of 0. Methods can differ by half an eV or more on such a carrier, even on one structure.", "At a charge of −1 the extra electrons spread widely from each of the search's usual starting structures that settled in PBEsol, whose conduction band lies too low. A DX centre isn't ruled out.", "HSE06 often makes so wide a gap too narrow, by a few tenths of an eV or, in the widest, by over 2 eV, so levels may lie further from one edge or both than is given, and one just inside the true gap may be missed."], "on_the_method": {"known_error": "Twenty donors' levels were 0.13 eV from measured ones on average, but the eight deeper than 0.1 eV were 0.3 off and the worst 1.2."}}, "run_times": {"this_property": ["Our DFT code, r²SCAN single point (26 atoms, 40 k-points): 16 s on 4 vCPUs (Intel Xeon).", "Our DFT code, HSE06 single point with band energies (26 atoms, 20 k-points, bands at 2 k-points): 2.2 min on 16 vCPUs (Intel Xeon).", "Our DFT code, r²SCAN single point with band energies (26 atoms, 60 k-points, bands at 4 k-points): 6 s on 16 vCPUs (AMD EPYC).", "Our DFT code, r²SCAN DFPT Γ-point phonons, permittivity and Born charges with their ground state (26 atoms, 40 k-points, further k-points of its own for the field's response): 66 s on 16 vCPUs (AMD EPYC).", "pydefect, finite-size charge corrections, 23 runs: 2 to 5 s each on 4 vCPUs (Intel Xeon), summing to 70 s.", "Its runs, timed or not, include those on the perfect crystal, and the semilocal search for the defect's structures."]}}